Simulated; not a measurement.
{"formula": "Ba4B11O20F", "space_group": "Cmc2_1", "property": "relaxed structure and ground state", "method": {"name": "vdW-DF2", "program": "VASP 6.6.1", "in_general": "The crystal is relaxed with density functional theory in VASP, a plane-wave PAW code, using vdW-DF2, a nonlocal van der Waals functional, with spin. DFT starts from a learned potential's guess (PET-MAD or PET-OMat) where that lies near the starting structure, and from the starting structure too where the guess goes far. A few collinear magnetic orders are tried wherever a moment survives, and the relaxation keeps the starting symmetry unless such an order lowers it. All this is at 0 K, for perfectly ordered crystals, without zero-point energy, spin–orbit coupling or a Hubbard U. VASP gives the energies, forces and stresses, and our own optimiser moves the atoms and the cell, with the stress corrected for the finite cutoff."}, "structure": {"cell": {"a": 19.157, "b": 10.923, "c": 8.787}, "sites": [["Ba", "4a", 0, 0.082, 0], ["Ba", "4a", 0, 0.3263, 0.368], ["Ba", "8b", 0.1735, 0.2499, 0.7029], ["B", "4a", 0, 0.3236, 0.7766], ["B", "8b", 0.065, 0.415, 0.0067], ["B", "8b", 0.1475, 0.2544, 0.1051], ["B", "8b", 0.1626, 0.099, 0.3151], ["B", "8b", 0.1809, 0.0336, 0.0488], ["B", "8b", 0.1895, 0.4671, 0.0287], ["O", "4a", 0, 0.2387, 0.664], ["O", "4a", 0, 0.4745, 0.0471], ["O", "8b", 0.0627, 0.3644, 0.8444], ["O", "8b", 0.0798, 0.313, 0.112], ["O", "8b", 0.1222, 0.4901, 0.5122], ["O", "8b", 0.1438, 0.1446, 0.004], ["O", "8b", 0.1539, 0.0771, 0.4684], ["O", "8b", 0.1668, 0.0031, 0.2138], ["O", "8b", 0.1688, 0.2184, 0.2652], ["O", "8b", 0.203, 0.3422, 0.0449], ["O", "8b", 0.2423, 0.4469, 0.5279], ["F", "4a", 0, 0.0873, 0.2949]], "relaxed_in": "vdW-DF2", "starting_structure": "a measured one from the Crystallography Open Database", "before_relaxation": {"space_group": "Cmc2_1", "cell": {"a": 18.811, "b": 10.715, "c": 8.603}, "sites": [["Ba", "4a", 0, 0.0865, 0], ["Ba", "4a", 0, 0.3266, 0.3717], ["Ba", "8b", 0.1743, 0.2508, 0.7132], ["B", "4a", 0, 0.3301, 0.7835], ["B", "8b", 0.0645, 0.4166, 0.0134], ["B", "8b", 0.1469, 0.2542, 0.1118], ["B", "8b", 0.1617, 0.0993, 0.3238], ["B", "8b", 0.1805, 0.0322, 0.059], ["B", "8b", 0.1903, 0.4664, 0.0361], ["O", "4a", 0, 0.2413, 0.6697], ["O", "4a", 0, 0.4785, 0.0554], ["O", "8b", 0.0621, 0.3686, 0.8509], ["O", "8b", 0.079, 0.3133, 0.1162], ["O", "8b", 0.1223, 0.4896, 0.5211], ["O", "8b", 0.143, 0.1431, 0.0106], ["O", "8b", 0.1534, 0.0794, 0.4788], ["O", "8b", 0.1665, 0.0025, 0.2238], ["O", "8b", 0.168, 0.2201, 0.2725], ["O", "8b", 0.2033, 0.3413, 0.0495], ["O", "8b", 0.2431, 0.4474, 0.5357], ["F", "4a", 0, 0.0881, 0.2976]]}}, "values": {"volume_Å3_per_atom": 12.77, "density_g_per_cm3": 3.64, "formation_energy_eV_per_atom": -2.913, "band_gap_eV": 4.61, "least_direct_gap_eV": 4.61, "magnetic_order": "none"}, "measured": ["Measured at an unlisted temperature: a = 18.811 Å, b = 10.715 Å and c = 8.603 Å (Wu et al., Journal of the American Chemical Society, 2013; COD 4119492). The relaxed volume is 6.0% larger. In the measured cell, the relaxed fractional coordinates put every atom within 0.08 Å of its measured place."], "notes_on_the_results": {"notes": ["Relaxed Ba₄B₁₁O₂₀F: space group Cmc2_1, 72 atoms in the primitive cell, 12.77 Å³ per atom, 3.64 g/cm³", "Neighbours: Ba1 has 2 F at 2.58 and 2.59 Å and 7 O at 2.84 to 3.43 Å [2 more O at 3.58 Å]. Ba2 has 7 O (4 at 2.69 to 2.77 and 3 at 3.21 to 3.25 Å) and 1 F at 2.69 Å [4 more O at 3.56 to 3.59 Å]. Ba3 has 10 O at 2.76 to 3.34 Å [2 more O at 3.86 to 3.92 Å]. B1, B4 and B6 have 3 O at 1.36 to 1.41 Å. B2, B3 and B5 have 4 O at 1.45 to 1.53 Å. O1 has 1 B at 1.36 Å and 4 Ba (1 at 2.77, 2 at 3.34 and 1 at 3.41 Å). O2, O3, O7, O8 and O11 have 2 B at 1.38 to 1.53 Å (118 to 128° apart) and 1 Ba at 2.69 to 2.96 Å. O4 has 2 B at 1.45 and 1.48 Å (119° apart) and 2 Ba at 2.72 and 3.11 Å. O5 and O10 have 2 B at 1.38 to 1.53 Å (117 to 121° apart) and 2 Ba at 2.92 to 3.27 Å. O6 has 2 B at 1.46 and 1.49 Å (119° apart) and 2 Ba at 2.84 and 2.94 Å. O9 has 2 B at 1.38 and 1.52 Å (121° apart) and 1 Ba at 3.09 Å. F has 3 Ba (1 at 2.58, 1 at 2.59 and 1 at 2.69 Å). The shortest Ba–B distance is 3.29 Å.", "DFT ends in this structure both from the starting structure and from a learned potential's guess.", "Formation energy: −2.913 eV per atom, from bcc Ba (space group Im-3m), α-rhombohedral B (space group R-3m), O₂ molecules and F₂ molecules.", "Magnetism: no moments survive from a start with parallel spins.", "Band gap (vdW-DF2): 4.61 eV, direct, at Γ. The valence bands are as high at a point near k = (0.43, 0, 0.27), to within 0.01 eV. Here k is in the reciprocal axes of the conventional cell."]}, "run_times": {"this_calculation": ["The learned potential PET-MAD, first guess at the structure, which DFT may not use (72 atoms): 32 s on 4 vCPUs (AMD EPYC).", "VASP, vdW-DF2 single point, 3 runs (72 atoms): from 7.2 min (6 k-points, spin-polarised, light settings) to 12 min (24 k-points) on 32 vCPUs (AMD EPYC), summing to 28 min.", "The learned potential PET-OMat, finite-difference Hessian to precondition DFT's relaxation, 2 runs (72 atoms): 31 to 36 s each on 4 vCPUs.", "VASP, vdW-DF2 relaxation, 2 runs (72 atoms, 6 k-points): 30 min (6 steps) and 35 min (7 steps) on 32 vCPUs (AMD EPYC).", "VASP, vdW-DF2 single point with band energies (72 atoms, 16 k-points, bands at 54 k-points): 45 min on 32 vCPUs (AMD EPYC).", "Together these used 74 vCPU-hours."]}}